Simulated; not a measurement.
{"formula": "Sc3MnAl3Sn2", "space_group": "P-62m", "property": "orbital make-up of the electronic states", "method": {"name": "r²SCAN, with Löwdin's projections of the states", "program": "our DFT code", "known_error": "In our tests on 61 crystals, our DFT code and VASP agreed within 0.05 eV on a centre and 1 point on a share nine times in ten, but another choice of orbitals often changes a share by 10 to 60% of itself, and typically moves a centre by 0.1 eV, or by 0.3 for an early metal's d and 0.7 for a metal's p."}, "notes": ["Our DFT code projects the states on free atoms' orbitals, made orthogonal by Löwdin's method, and our own script averages over energy, so counts and shares are approximate.", "A shell's centre is the mean energy of the middle 80% of its filled states, over all its element's atoms, and its marks are the means around their 10% and 90% points. Its count includes its share of the bonds, so a formally empty shell has one too.", "Energies are from the Fermi level, and states are counted down to −12 eV, or −17 for Sc 3d, Al 3p, Sn 5s and Sn 5p. A shell may have gaps between its marks, so its centre is a mean and needn't be a level. Weight in a distant band can pull a mark far out, and the centre too.", "Densities of states are of both spins, and are converged to about 5%, except beside narrow peaks and in dips. Those at the Fermi level are averaged over about 0.1 eV, so beside a steep edge they take in its tail.", "The rest of the states lies in shells that aren't named, such as most elements' outer s, or in no orbital, as between the atoms. Most metals' empty p shells aren't projected on, so their neighbours' counts and shares take in part of that weight.", "The d shell of Sc is wide enough to take in part of the neighbours' states, so its weight in the filled states and at the Fermi level can be too high.", "These states are calculated without spin–orbit coupling, which would split Sn 5p.", "The remaining notes are on the crystal's structure and ground state.", "r²SCAN can give a metal moments that are too large, or that the real one lacks, and can choose the wrong order."], "values": {"filled_shells": {"Sc 3d": {"electrons_per_atom": 1.9, "centre_eV": -1.85, "lower_mark_eV": -5.3, "upper_mark_eV": -0.3}, "Mn 3d": {"electrons_per_atom": 5.8, "centre_eV": -2.52, "lower_mark_eV": -3.7, "upper_mark_eV": -0.7}, "Al 3p": {"electrons_per_atom": 2.4, "centre_eV": -3.4, "lower_mark_eV": -7.8, "upper_mark_eV": -1.0}, "Sn 5s": {"electrons_per_atom": 1.3, "centre_eV": -8.15, "lower_mark_eV": -9.7, "upper_mark_eV": -3.8}, "Sn 5p": {"electrons_per_atom": 3.2, "centre_eV": -3.0, "lower_mark_eV": -6.0, "upper_mark_eV": -1.0}}, "states_at_the_fermi_level_per_eV_per_atom": 0.53, "mean_states_per_eV_per_atom_in_ranges_from_the_fermi_level": {"−1.5 to 0 eV": 0.53, "−0.3 to 0 eV": 0.48, "0 to 0.3 eV": 0.31, "0 to 1.5 eV": 0.69}, "shares_at_the_fermi_level_percent": {"Sc 3d": 47, "Mn 3d": 24, "Sn 5p": 9, "Al 3p": 8, "the rest": 11}, "states_at_the_fermi_level_per_eV_per_atom_of_its_element": {"Sc 3d": 0.75, "Mn 3d": 1.12, "Al 3p": 0.13, "Sn 5s": 0.01, "Sn 5p": 0.22}}, "structure": {"cell": {"a": 7.024, "c": 4.132}, "sites": [["Sc", "3f", 0.3987, 0, 0], ["Mn", "1a", 0, 0, 0], ["Al", "3g", 0.7725, 0, 0.5], ["Sn", "2d", "1/3", "2/3", 0.5]], "relaxed_in": "r²SCAN", "starting_structure": "a calculated one from the Alexandria database"}, "ground_state": {"method": "r²SCAN", "program": "our DFT code", "energy_above_hull_meV_per_atom": 59, "magnetic_order": "antiferromagnetic"}, "notes_on_the_results": {"notes": ["Within 1.5 eV of the Fermi level the density of states, per eV and atom and averaged over about 0.1 eV, is highest (1.17) at +1.15 eV. Within 1.5 eV of the Fermi level it is lowest (0.15) at +0.35 eV."]}, "run_times": {"this_property": ["Our DFT code, r²SCAN single point with density of states (18 atoms, 180 k-points, 968-point k-mesh for the density of states, spin-polarised): 54 s on 16 vCPUs (AMD EPYC)."]}}